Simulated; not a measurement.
{"series": "Mo(cyclo[C(CHCH3)CHCHCHCHCH])(PhEt)* (PhEt is ethylbenzene, C8H10), on the clean faces of conductors", "what_changes": "the face", "about": "These values are gathered from the members' own records, and the series may have further members that aren't given here. A pair of members is compared in the methods that have both. The methods disagree on it if two put it in opposite orders, each by more than any stated margin, and it's otherwise too close to tell if one is within that margin. Signs are counted likewise. A percentage is null where the mean size is within the margin. Agreement between methods doesn't show that they're right.", "quantities": [{"quantity": "the energy of Mo(solid) + 16 CH4(g) → Mo(cyclo[C(CHCH3)CHCHCHCHCH])(PhEt)* + 22.5 H2(g), in eV", "methods_and_checks": ["Plane-wave PAW DFT. rev-vdW-DF2 made the structures and vibrations, from starts that learned potentials proposed, and r²SCAN+rVV10, optB88-vdW and RPBE are single points on those structures. optB88-vdW is close kin to rev-vdW-DF2, so their agreement shows little, and RPBE has no dispersion, so it binds large fragments too weakly. A star marks what is adsorbed. Each fragment is alone in its cell on a clean face, where a film that grows is crowded and rough. Energies are electronic, with no zero-point energy unless they say so. Against 9 binding energies of H, O and small molecules on Ru, Rh and Ir, derived from measurements, the mean absolute error was 0.33 eV (29% of the mean size) in rev-vdW-DF2, 0.49 (43%) in r²SCAN+rVV10, 0.33 (29%) in optB88-vdW and 0.29 (25%) in RPBE. In rev-vdW-DF2, all of them were too strong. RPBE's error is mostly that of NH₃ and two alkanes, which it binds too weakly or not at all. In rev-vdW-DF2, 7 differences between them of over 0.2 eV (0.61 on average) were 25% off, and 100% had the right sign. So rev-vdW-DF2 missed our pass mark (0.2 eV and 25%, with differences under 50% off and 85% right in sign). Trends between faces are barely tested. No measured case had a halogen, a precursor or a large ligand, or was on Mo or a compound. In all 26 whole reactions that were checked against tabulated enthalpies (of metal halides, carbonyls and RuO₄), all four methods put the way from the gaseous precursor to the film too far uphill, by a mean 1.6 to 1.9 eV a molecule (47% to 57% of the mean size). Their spread doesn't show this error, and how it's shared among the steps is unknown."], "members": [{"member": "Mo(110)", "note": "It has a ring that lies on the slab, and holds its Mo by only one carbon, so it's well on the way to splitting.", "rev-vdW-DF2": 11.32, "r²SCAN+rVV10": 12.92, "optB88-vdW": 11.62, "RPBE": 17.42}, {"member": "Mo(111)", "note": "It has a ring that lies on the slab, and holds its Mo by only one carbon, so it's well on the way to splitting.", "rev-vdW-DF2": 10.95, "r²SCAN+rVV10": 12.46, "optB88-vdW": 11.09, "RPBE": 16.72}, {"member": "Mo(321)", "note": "It has a ring that lies on the slab, and holds its Mo by only one carbon, so it's well on the way to splitting. ", "rev-vdW-DF2": 10.59, "r²SCAN+rVV10": 12.06, "optB88-vdW": 10.81, "RPBE": 16.5}], "agreement": {"margin": 0.05, "all methods but RPBE": {"on_each_member's_sign": {"agree": 3, "disagree": 0}, "on_each_pair's_order": {"agree": 3, "disagree": 0}}, "all methods": {"on_each_member's_sign": {"agree": 3, "disagree": 0}, "on_each_pair's_order": {"agree": 3, "disagree": 0}}, "r²SCAN+rVV10 against rev-vdW-DF2": {"on_each_member's_sign": {"agree": 3, "disagree": 0}, "on_each_pair's_order": {"agree": 3, "disagree": 0}, "mean_difference": 1.53, "mean_absolute_difference_as_percent_of_the_mean_size": 13.9, "mean_absolute_difference_in_changes_between_members_as_percent_of_their_mean_size": 17.8}, "optB88-vdW against rev-vdW-DF2": {"on_each_member's_sign": {"agree": 3, "disagree": 0}, "on_each_pair's_order": {"agree": 3, "disagree": 0}, "mean_difference": 0.22, "mean_absolute_difference_as_percent_of_the_mean_size": 2.0, "mean_absolute_difference_in_changes_between_members_as_percent_of_their_mean_size": 21.9}, "RPBE against rev-vdW-DF2": {"on_each_member's_sign": {"agree": 3, "disagree": 0}, "on_each_pair's_order": {"agree": 3, "disagree": 0}, "mean_difference": 5.93, "mean_absolute_difference_as_percent_of_the_mean_size": 54.1, "mean_absolute_difference_in_changes_between_members_as_percent_of_their_mean_size": 45.2}}}]}